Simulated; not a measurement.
{"formula": "Ti2Ni9Ge", "space_group": "P4/mmm", "property": "relaxed structure and formation energy", "method": {"name": "r²SCAN", "program": "dft", "known_error": "On alloys and other crystals with few anions or none in our tests, it missed measured formation enthalpies by 0.05 eV per atom and volumes by 1.5% on average. Its competing phases and elements may have used any of our builds. Put on one zero, their energies agreed within 0.13 meV per atom in nine of ten, but about one magnetic run in fifty ended in another state."}, "notes": ["A learned potential took the relaxation's first steps, and DFT finished it. No distortion of lower symmetry was looked for, except any that an order of spins or orbitals brings, so the crystal may be unstable against one.", "The hull is built from a list of measured and predicted phases of these elements, in the same method. Most of those were relaxed by a learned potential and then loosely by DFT, which in a few left the potential's cell as it was.", "In our tests the cohesive energies of 22 transition metals missed by 0.4 eV per atom on average, and a compound carries its elements' errors in proportion.", "The states at the Fermi level are averaged over about 0.1 eV.", "A label such as Ni1 counts that element's sites, in the structure's order.", "The formation energy is relative to ω-Ti (lower in r²SCAN than its usual form), ferromagnetic fcc Ni and diamond Ge.", "Our list of phases has no other structure of this formula, so none was compared."], "structure": {"cell": {"a": 3.563, "c": 10.64}, "sites": [["Ti", "2g", 0, 0, 0.3322], ["Ni", "1c", 0.5, 0.5, 0], ["Ni", "2e", 0, 0.5, 0.5], ["Ni", "2h", 0.5, 0.5, 0.3312], ["Ni", "4i", 0, 0.5, 0.1645], ["Ge", "1a", 0, 0, 0]], "relaxed_in": "r²SCAN", "before_relaxation": {"source": "a calculated one from the Alexandria database", "space_group": "P4/mmm", "cell": {"a": 3.601, "c": 10.773}, "sites": [["Ti", "2g", 0, 0, 0.3324], ["Ni", "1c", 0.5, 0.5, 0], ["Ni", "2e", 0, 0.5, 0.5], ["Ni", "2h", 0.5, 0.5, 0.3319], ["Ni", "4i", 0, 0.5, 0.1655], ["Ge", "1a", 0, 0, 0]]}}, "values": {"formation_energy_eV_per_atom": -0.389, "energy_above_hull_meV_per_atom": 2, "cohesive_energy_eV_per_atom": 4.98, "band_gap_eV": 0.0, "states_at_fermi_level_per_eV_per_atom": 0.2, "unenhanced_sommerfeld_coefficient_mJ_per_K2_per_mol_of_atoms": 0.46, "density_g_per_cm3": 8.56, "volume_Å3_per_atom": 11.26, "magnetic_order": "none", "dimensions_of_bonding": 3, "is_polar": false, "nearest_neighbours_Å": {"Ni–Ge": 2.5, "Ni–Ni": 2.5, "Ti–Ni": 2.52}, "neighbours": {"Ti": "12 Ni at 2.52 Å [cuboctahedron]", "Ni1": "8 Ni at 2.50 Å and 4 Ge at 2.52 Å [cuboctahedron]", "Ni2": "8 Ni (4 at 2.52 and 4 at 2.53 Å) and 4 Ti at 2.52 Å [cuboctahedron]", "Ni3": "8 Ni (4 at 2.51 and 4 at 2.53 Å) and 4 Ti at 2.52 Å [cuboctahedron]", "Ni4": "8 Ni (2 at 2.50, 2 at 2.51 and 4 at 2.52 Å), 2 Ge at 2.50 Å and 2 Ti at 2.52 Å [cuboctahedron]", "Ge": "12 Ni (8 at 2.50 and 4 at 2.52 Å) [cuboctahedron]"}, "shortest_distances_of_other_pairs_Å": {"Ti–Ge": 3.53, "Ti–Ti": 3.56, "Ge–Ge": 3.56}, "lowest_mixture_of_other_formulas": [{"formula": "TiNi3", "space_group": "P6_3/mmc", "share_of_atoms": 0.667, "formation_energy_eV_per_atom": -0.465, "structure_is_from": "the Materials Project"}, {"formula": "Ni3Ge", "space_group": "Pm-3m", "share_of_atoms": 0.333, "formation_energy_eV_per_atom": -0.244, "structure_is_from": "the Materials Project"}], "energy_above_that_mixture_meV_per_atom": 2}, "notes_on_the_results": {"notes": ["The relaxed crystal is itself among the listed phases, one from Alexandria.", "No lower state came from starting with parallel or opposed spins."]}, "run_times": {"relaxation_and_ground_state": ["The learned potential PET-OMat, first guess at the structure, which DFT may not use (12 atoms): 8 s on 4 vCPUs (AMD EPYC).", "r²SCAN single point, 6 runs (12 atoms): from 11 s (256 k-points, light settings) to 20 s (256 k-points, spin-polarised, light settings) on 4 vCPUs (AMD EPYC), summing to 1.8 min.", "r²SCAN single point, 4 runs (24 atoms, 128 k-points, spin-polarised, light settings): 13 to 21 s each on 16 vCPUs (AMD EPYC), summing to 62 s.", "r²SCAN relaxation (12 atoms, 288 k-points, 5 steps): 8 s on 16 vCPUs (AMD EPYC).", "r²SCAN single point with band energies (12 atoms, 324 k-points, bands at 164 k-points): 11 s on 16 vCPUs (AMD EPYC).", "Together these used 29 vCPU-minutes."]}}